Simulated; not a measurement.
{"formula": "Li3Co4O8", "space_group": "R-3m", "property": "relaxed structure and formation energy", "method": {"name": "r²SCAN+U (U = 2.3 eV on Co)", "program": "dft", "known_error": "On oxides and halides with a U in our tests, it missed measured formation enthalpies by 0.03 eV per atom and volumes by 1% on average. Its competing phases and elements may have used any of our builds. Put on one zero, their energies agreed within 0.13 meV per atom in nine of ten, but about one magnetic run in fifty ended in another state."}, "notes": ["A learned potential took the relaxation's first steps, and DFT finished it. No distortion of lower symmetry was looked for, except any that an order of spins or orbitals brings, so the crystal may be unstable against one.", "The hull is built from a list of measured and predicted phases of these elements, in the same method. Most of those were relaxed by a learned potential and then loosely by DFT, which in a few left the potential's cell as it was.", "The energies of the metals with a U, and of O₂, F₂ and Cl₂, each have a shift that is fitted to measured formation enthalpies.", "A label such as Co1 counts that element's sites, in the structure's order.", "The formation energy is relative to bcc Li, Co's fitted energy and O₂'s fitted energy.", "The relaxed crystal is itself among the listed phases, one from the Materials Project.", "Its gap is called direct or indirect in the zone of the magnetic cell, which is twice as large as the crystal's primitive cell and folds its bands.", "In our tests on oxides, the gap in r²SCAN with a U missed measured ones by 0.5 eV on average, and was about as often too wide as too narrow.", "r²SCAN+U can choose the wrong magnetic order, or give one to a crystal that really has none."], "caution": "Some of these results are doubtful; see the notes after them.", "structure": {"cell": {"a": 5.602, "c": 14.161}, "sites": [["Li", "9d", 0.5, 0, 0.5], ["Co", "3a", 0, 0, 0], ["Co", "9e", 0.5, 0, 0], ["O", "6c", 0, 0, 0.2605], ["O", "18h", 0.1629, 0.8371, 0.0702]], "relaxed_in": "r²SCAN+U (U = 2.3 eV on Co)", "before_relaxation": {"source": "a calculated one from the Alexandria database", "space_group": "R-3m", "cell": {"a": 5.658, "c": 14.359}, "sites": [["Li", "9d", 0.5, 0, 0.5], ["Co", "3a", 0, 0, 0], ["Co", "9e", 0.5, 0, 0], ["O", "6c", 0, 0, 0.2611], ["O", "18h", 0.163, 0.837, 0.0697]]}}, "values": {"formation_energy_eV_per_atom": -1.544, "energy_above_hull_meV_per_atom": 18, "band_gap_eV": 1.57, "gap_is_direct": false, "least_direct_gap_eV": 1.68, "density_g_per_cm3": 4.98, "volume_Å3_per_atom": 8.55, "magnetic_order": "antiferromagnetic", "kind_of_order_is_decided_in_this_method": true, "net_moment_μB_per_formula_unit": 0.0, "dimensions_of_bonding": 3, "is_polar": false, "nearest_neighbours_Å": {"Co–O": 1.87, "Li–O": 2.09}, "neighbours": {"Li": "6 O (2 at 2.09 and 4 at 2.10 Å) [LiO₆ octahedron, angles 81 to 99°]", "Co1": "6 O at 1.87 Å [CoO₆ octahedron, angles 86 to 94°]", "Co2": "6 O (4 at 1.91 and 2 at 1.92 Å) [CoO₆ octahedron, angles 83 to 97°]", "O1": "3 Co at 1.92 Å and 3 Li at 2.09 Å", "O2": "3 Co (1 at 1.87 and 2 at 1.91 Å) and 2 Li at 2.10 Å"}, "shortest_distances_of_other_pairs_Å": {"Li–Li": 2.8, "Co–Co": 2.8, "Li–Co": 2.86}, "lowest_mixture_of_other_formulas": [{"formula": "LiCoO2", "space_group": "R-3m", "share_of_atoms": 0.8, "formation_energy_eV_per_atom": -1.699, "structure_is_from": "the Materials Project"}, {"formula": "Co3O4", "space_group": "Fd-3m", "share_of_atoms": 0.156, "formation_energy_eV_per_atom": -1.309, "structure_is_from": "the Materials Project"}, {"formula": "O2", "share_of_atoms": 0.044}], "energy_above_that_mixture_meV_per_atom": 18}, "notes_on_the_results": {"notes": ["Through its 6 O, Li shares edges with 4 Li and 6 Co, and corners with 6 Co. Through its 6 O, Co1 shares edges with 6 Li and 6 Co. Through its 6 O, Co2 shares edges with 4 Li and 6 Co, and corners with 6 Li.", "Another structure of this formula, one from the Materials Project in space group Cm, lies 4 meV per atom above the crystal, which counts as a tie, and has nearly the same volume.", "Occupations of the d shells' natural orbitals, out of 1 for each spin, with U = 2.3 eV on Co: Co1, majority 1.00 × 3, 0.55 × 2 and minority 0.99 × 2, 0.43 × 2, 0.17; Co2, 1.00, 0.99 × 2, 0.33 × 2 in both spins.", "The electrons with a U may settle in several states, and this is the lowest that a search found in this cell."]}, "run_times": {"relaxation_and_ground_state": ["The learned potential PET-OMat, first guess at the structure, which DFT may not use (15 atoms): 8 s on 4 vCPUs (AMD EPYC).", "r²SCAN+U single point, 21 runs: from 6 s (15 atoms, 4×4×4 k-mesh, light settings) to 1.7 min (15 atoms, 6×6×6 k-mesh, spin-polarised, light settings) on 4 vCPUs (Intel Xeon), summing to 15 min.", "r²SCAN+U single point, 6 runs (spin-polarised): from 5 s (15 atoms, 400 k-points) to 63 s (30 atoms, 108 k-points, light settings) on 16 vCPUs, summing to 3.4 min.", "r²SCAN+U search for the lowest filling of the orbitals, 3 runs (spin-polarised, light settings): from 25 s (30 atoms, 16 k-points) to 5.1 min (15 atoms, 16 k-points) on 4 vCPUs (Intel Xeon), summing to 9.3 min.", "r²SCAN+U relaxation (15 atoms, 4×4×4 k-mesh, spin-polarised, 6 steps): 31 s on 4 vCPUs (Intel Xeon).", "r²SCAN+U single point with band energies, 2 runs (30 atoms, 200 k-points, spin-polarised): 21 s (bands at 36 k-points) and 34 s (bands at 46 k-points) on 16 vCPUs.", "Together these used 2.8 vCPU-hours."]}}